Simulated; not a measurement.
{"material": "amorphous Si₆₀H₂₁N₁₉ at 2.312 g/cm³", "family": "covalent amorphous films", "design": {"base": "Si", "second": "H", "second_percent": 21, "third": "N", "third_percent": 19, "fourth": null, "fourth_percent": 0, "packing": 96}, "nominal_atomic_percent": {"H": 21.0, "N": 19.0, "Si": 60.0}, "method": "Learned potentials (NEPs) cooled 6 melts of about 115 atoms (starting temperature 2900 to 3300 K) at 6.4 to 29 K/ps, at the design's density. Of several coolings of each, the amorphous one of lowest energy was annealed by the learned potential PET-MAD. The amorphous ones were 6 from NEP89. r²SCAN+rVV10 then relaxed each glass's atoms at 0 K. Springs hindered gas molecules from forming while it was hot, and where there is Si they also hinder any O from bonding to C or H. The density is an input. So fast a quench leaves far more dangling bonds than a real film has, and the composition may really crystallise or unmix. VASP then calculated the cells in r²SCAN+rVV10 at one k-point, without spin. A learned potential proposes how the ions follow a strain or a field, and directions in which it slides are pinned. That can leave one cell's modulus a fifth too high. The moduli are Voigt's averages, an upper bound. Neighbours are counted within 0.4 Å of the sum of their covalent radii but not across four-membered rings, and their means are over the atoms other than hydrogen. The mean bond length averages each kind of bond's median, and leaves out bonds to hydrogen. The formation energy is from the elements' crystals and molecules, with no correction. The electrons' responses are plain r²SCAN's. The spectrum is of independent electrons on a finer mesh, with the empty bands raised by HSE06's shift. The index is at 633 nm, from ε∞ in a finite field, with that spectrum's dispersion.", "check_against_measurements": {"summary": "Against measurements on deposited films, at their measured densities, this method's mean error, and its root-mean-square error in a change, were: Young's modulus 15% high and 31% (9 cases, and 4 with no value); index 31% high and 76% (10 cases, and 7 with no value); dielectric constant κ 4% low and 23% (13 cases, and 1 with no value). Over amorphous materials of all sorts, they were 1% high and 2% for 50 bond lengths, and 1% high and 13% for 53 coordination numbers. The index did no better than predicting no change. No formation energy or thermal conductivity was compared.", "properties": {"Young's modulus": {"bar": "missed, with an error in a change of 31%, against a bar of 22% and 143% for predicting no change", "least_change_taken_as_resolved": "37%"}, "dielectric constant κ": {"bar": "missed, with an error in a change of 23%, against a bar of 15% and 40% for predicting no change", "least_change_taken_as_resolved": "27%"}, "mean bond length": {"bar": "missed, with an error in a change of 2.7% among films, against a bar of 2% and 22% for predicting no change", "least_change_taken_as_resolved": "4%"}, "mean coordination number": {"bar": "missed, with an error in a change of 13% (15% among films), against a bar of 10% and 69% for predicting no change", "least_change_taken_as_resolved": "17%"}}, "failed": {"refractive index": "an error in a change of 76%, against a bar of 3.5% and 18% for predicting no change"}}, "density_g_per_cm3": {"mean": 2.312, "standard_error": 0.0, "cells": 6}, "youngs_modulus_gpa": {"mean": 109.597, "standard_error": 1.154, "cells": 6}, "refractive_index": {"mean": 3.194, "standard_error": 0.003, "cells": 3}, "static_dielectric_constant": {"mean": 11.218, "standard_error": 0.096, "cells": 2}, "mean_coordination": {"mean": 3.743, "standard_error": 0.004, "cells": 6}, "mean_bond_length_angstrom": {"mean": 2.101, "standard_error": 0.005, "cells": 6}, "formation_energy_ev_per_atom": {"mean": -0.188, "standard_error": 0.008, "cells": 6}, "pressure_gpa": {"mean": 1.602, "standard_error": 0.329, "cells": 6}, "neighbours": {"H": {"N": {"number": 0.062, "median_distance_angstrom": 1.016}, "Si": {"number": 0.959, "median_distance_angstrom": 1.485}}, "N": {"H": {"number": 0.069, "median_distance_angstrom": 1.016}, "Si": {"number": 2.947, "median_distance_angstrom": 1.745}}, "Si": {"H": {"number": 0.336, "median_distance_angstrom": 1.485}, "N": {"number": 0.932, "median_distance_angstrom": 1.745}, "Si": {"number": 2.705, "median_distance_angstrom": 2.347}}}, "notes_on_the_results": {"remarks": ["Cell 1 gave no ions' response. The learned potential, which proposes the ions' moves, kept sliding into other minima.", "Cell 3 gave no response to a field. Its ε∞ was very uneven or far too large, as a level in the gap can make it, and is left out.", "HSE06's highest filled and lowest empty levels at Γ, which may be a defect's, lie 0.76, 0.66, 0.36, 0.64 eV apart in the cells. It puts the six levels on each side of the gap 0.43 eV further apart, on average, than r²SCAN does.", "The cells' own indices are 3.201, 3.193, 3.189.", "These cells' mean spectrum absorbs at the index's wavelength (α is about 60,000 cm⁻¹), so that figure is the real part."]}, "run_times": ["melt and quenches on learned NEPs in LAMMPS, and an anneal on PET-MAD-S 1.6, 6 runs (115 atoms): 2,818 to 2,961 s each on 4 vCPUs (Intel Xeon).", "r²SCAN+rVV10 relaxation in VASP, 6 runs (115 atoms): 483 to 1,259 s each on 16 vCPUs (AMD EPYC, Intel Xeon).", "r²SCAN response to a field in VASP, 4 runs (115 atoms): 987 to 3,382 s each on 16 vCPUs (AMD EPYC, Intel Xeon).", "r²SCAN+rVV10 force constants in VASP, with no result: 710 s on 16 vCPUs (AMD EPYC).", "r²SCAN+rVV10 elastic constants in VASP, 6 runs (115 atoms): 956 to 1,716 s each on 16 vCPUs (AMD EPYC).", "HSE06 levels in VASP, 4 runs (115 atoms): 85 to 176 s each on 16 vCPUs (AMD EPYC, Intel Xeon).", "r²SCAN optical spectrum in VASP, 4 runs (115 atoms): 357 to 639 s each on 16 vCPUs (AMD EPYC, Intel Xeon).", "r²SCAN+rVV10 force constants in VASP, 3 runs (115 atoms): 488 to 1,039 s each on 16 vCPUs (AMD EPYC, Intel Xeon)."]}